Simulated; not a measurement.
{"formula": "InI", "space_group": "Cmcm", "property": "a calculation that gave no result", "of": "the electronic and static permittivities, Born charges and optical vibrations at Γ", "method": {"name": "the dielectric response, starting from the crystal as relaxed in HSEsol", "program": "our DFT code", "in_general": "Perturbation theory gives the electronic permittivity and Born charges, without dispersion corrections. Where it can't take the ground state's functional, the crystal is relaxed in another. Harmonic vibrations give the ions' part. Against measurements, r²SCAN's electronic permittivity was typically 5% off (HSE06's 2%), at worst 31% high or 66% low, and the top frequency 3%. Across 120 crystals, r²SCAN's static permittivity was typically 4% off below 20, and 21% above. Our DFT code gives the electrons' response and force constants. A repeat uses VASP. Our own scripts take slopes where VASP gives only forces or Berry phases, impose symmetry and sum rules, find the modes, and apply Gonze and Lee's formulas."}, "notes": ["Its times may leave out other runs that it had begun."], "structure": {"cell": {"a": 4.765, "b": 12.522, "c": 4.731}, "sites": [["In", "4c", 0, 0.0994, 0.25], ["I", "4c", 0, 0.3542, 0.25]], "relaxed_in": "HSEsol", "starting_structure": "a measured one from the Crystallography Open Database"}, "notes_on_the_results": {"notes": ["It was stopped before it finished."]}, "run_times": {"this_calculation": ["Our DFT code, HSEsol DFPT Γ-point phonons with their ground state (4 atoms, 192 k-points): 10 min on 16 vCPUs (Intel Xeon).", "Our DFT code, HSEsol single point (4 atoms, 75 k-points): 37 s on 16 vCPUs (Intel Xeon).", "Our DFT code, HSEsol DFPT permittivity and Born charges with their ground state (4 atoms, 75 k-points): 7.2 min on 16 vCPUs (Intel Xeon).", "Our DFT code, HSEsol DFPT permittivity and Born charges with their ground state, unfinished (4 atoms, 256 k-points): 5.0 h on 16 vCPUs (AMD EPYC).", "Together these used 85 vCPU-hours."]}}